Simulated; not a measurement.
{"formula": "BaGa4", "space_group": "I4/mmm", "property": "surface energy and work function", "of": {"face": "(1 1 2)", "termination": "Ga, with BaGa2 at 0.67 Å beneath it as cut"}, "method": {"name": "r²SCAN on a slab", "program": "dft", "known_error": "In our r²SCAN tests, work functions were 0.2 eV too low on average and up to 0.7 (37 faces of 16 crystals), and five elements' mean surface energies within 21% of measurement; compounds' are untested."}, "notes": ["The surface stress is rough: in our test on one face of a metal, it went from 0.8 to 1.9 N/m with the mesh and the thickness.", "The cut breaks 19.8 Ba–Ga (3.49 to 3.52 Å) and 14.9 Ga–Ga (2.66 to 3.23 Å) bonds per nm², for the two new faces together.", "The slab is bare and stoichiometric. A learned potential (PET-OMat) chose its cut and starting positions, from which r²SCAN relaxed it. A reconstruction may have been missed, and no other thickness was tried."], "values": {"surface_energy_J_per_m2": 0.71, "work_function_eV": 3.5, "tensile_surface_stress_averaged_over_directions_N_per_m": 1.7, "outer_atoms_move_out_from_slab_middle_A": {"Ga": -0.2}}, "structure": {"cell": {"a": 4.574, "c": 10.685}, "sites": [["Ba", "2a", 0, 0, 0], ["Ga", "4d", 0, 0.5, 0.25], ["Ga", "4e", 0, 0, 0.378]], "relaxed_in": "r²SCAN", "starting_structure": "a measured one from the Crystallography Open Database", "slab": {"atoms": 30, "thickness_A": 16.6, "surface_cell": {"a": 6.25, "b": 6.47, "gamma": 90.0}}}, "ground_state": {"method": "r²SCAN", "program": "dft", "energy_above_hull_meV_per_atom": 0, "magnetic_order": "none"}, "run_times": {"this_property": ["The learned potential PET-OMat, first guess at the structure, which DFT may not use (5 atoms): 11 s on 4 vCPUs (Intel Xeon).", "The learned potential PET-OMat, screening and relaxations of candidate slabs, 3 runs (at most 112 atoms): from 29 s (1 face) to 3.0 min (13 faces) on 16 vCPUs (Intel Xeon), summing to 4.0 min.", "r²SCAN relaxation in a fixed cell, 5 runs (cell with vacuum): from 26 s (15 atoms, 64 k-points, 4 steps) to 67 s (20 atoms, 64 k-points, 5 steps) on 16 vCPUs (AMD EPYC), summing to 4.5 min.", "r²SCAN single point, 6 runs: from 30 s (10 atoms, 1,053 k-points) to 81 s (20 atoms, 144 k-points, cell with vacuum) on 16 vCPUs (AMD EPYC), summing to 5.2 min.", "r²SCAN single point, 4 runs: from 32 s (5 atoms, 1,872 k-points) to 61 s (5 atoms, 1,944 k-points) on 4 vCPUs (AMD EPYC), summing to 2.8 min.", "Together these used 3.9 vCPU-hours.", "These runs were for 5 cuts of its faces together."]}}